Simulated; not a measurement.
{"formula": "Ru3IrO8", "space_group": "Immm", "property": "barrier to an atom's migration", "of": {"atom": "O", "mechanism": "vacancy", "path": "the easiest"}, "method": {"name": "r²SCAN in a supercell, on paths from nudged elastic bands in the learned potential PET-OMat", "program": "The DFT code, with UPET 0.3.1 and ASE 3.30 for the paths"}, "notes": ["The barrier is the least energy, above the lowest form of one isolated vacancy, at which the hops that were found join into an endless path. The energy to make the vacancy, its binding to other defects, and zero-point motion are left out.", "The supercell has 48 atoms and repeats every 8.9 Å, with the crystal's lattice held. The vacancy is neutral, since the crystal comes out as a metal. If the real one has a gap, its vacancy may be charged, and have another barrier.", "The limiting hop is that of DFT's path, and needn't be the one that sets the potential's own barrier.", "An element's sites are numbered in the order in which the structure lists them.", "Fixed settings of the search for hops, unless a run says otherwise: BFGS relaxes the defect's forms to 0.015 eV/Å or for 150 steps, whichever comes first. A band starts with 5 to 9 images between its ends, and has springs of 1 eV/Å² and the improved tangent. FIRE moves it to 0.3 eV/Å or for 25 steps, and then, with its top image climbing and looser limits for the others, to 0.04 eV/Å or for 80 steps. A band that passes a resting place is split there. A top image that hasn't settled is then moved on its own, by BFGS. A hop is given up if its ends relax to other places, if over 0.12 eV/Å is left on its top image, or if an atom jumps over 2.2 Å between images. In a larger cell BFGS relaxes each form and saddle to 0.01 eV/Å or for 110 steps, with a saddle kept from moving along its band. Any band still running 120 minutes into the search is stopped, and so is any relaxation at 180 minutes.", "Fixed settings of DFT's correction of a hop: it takes up to 10 quasi-Newton steps, which start from the potential's force constants and move no atom over 0.2 Å. They end once the next is predicted to change the energy by under 0.02 eV, or 0.06 after the last that is allowed, and that change is added. A saddle whose first forces reach 0.15 eV/Å (rms) is also tested by a step off it, if any step is left.", "The values leave out spin–orbit coupling.", "The remaining notes are on the crystal's structure and ground state.", "Without a U, r²SCAN can turn an insulating oxide or halide with moments into a metal.", "The magnetic orders were compared without spin–orbit coupling, which is strong on Ru, and can change which is lowest.", "r²SCAN can give a metal moments that are too large, or that the real one lacks, and can choose the wrong order."], "caution": "Some of these results are doubtful; see the notes after them.", "structure": {"cell": {"a": 6.259, "b": 6.347, "c": 6.341}, "sites": [["Ru", "2a", 0, 0, 0], ["Ru", "4f", 0.2507, 0.5, 0], ["Ir", "2b", 0, 0.5, 0.5], ["O", "4i", 0, 0, 0.3058], ["O", "4j", 0.5, 0, 0.3061], ["O", "8n", 0.2496, 0.1941, 0]], "relaxed_in": "r²SCAN", "starting_structure": "an ordered model of a disordered alloy, made by putting other elements into a structure from the Materials Project or the Crystallography Open Database and relaxing it with the learned potential PET-OMat"}, "values": {"barrier_eV": 2.03, "path_crosses_the_crystal": "in all three directions", "hops_calculated_in_DFT": [{"between": "O3 and O1", "length_Å": 2.78, "saddle_above_the_lowest_form_eV": 2.02}, {"between": "O3 and O1", "length_Å": 2.78, "saddle_above_the_lowest_form_eV": 2.03}, {"between": "O3 and O2", "length_Å": 2.78, "saddle_above_the_lowest_form_eV": 2.16}, {"between": "O3 and O2", "length_Å": 2.78, "saddle_above_the_lowest_form_eV": 2.18}], "energy_above_the_lowest_form_eV": {"O3": 0.0, "O2": 0.18}, "neighbours_of_the_moving_atom": {"at_the_limiting_saddle": "2 Ru at 1.83 to 2.13 Å, 1 more Ru at 2.69 Å and 1 Ir at 2.71 Å", "nearest_other_atom_there": "O at 2.45 Å", "nearest_Ru_there_had_they_not_moved": "1.72 to 2.27 Å", "nearest_Ru_when_it_is_on_its_lattice_site": "3 at 1.94 to 1.99 Å"}, "by_the_learned_potential_alone": {"barrier_without_size_correction_eV": 2.33, "energies_along_the_limiting_hop_without_size_correction_eV": [0.05, 0.73, 1.86, 2.31, 1.95, 0.85, 0.22], "limiting_hop_bows_by_Å": 0.4}}, "ground_state": {"method": "r²SCAN", "program": "dft", "energy_above_hull_meV_per_atom": 0, "magnetic_order": "ferrimagnetic"}, "notes_on_the_results": {"notes": ["The potential's own values come from structures that the learned potential PET-OMat relaxed and DFT didn't. The potential was trained on PBE.", "As the potential relaxes it in this supercell, without DFT, the vacancy is lowest at O2. It is 0.05 eV higher at O3 and 0.22 eV higher at O1.", "The barrier isn't corrected for the strain between the defect and its periodic copies, which is often worth 0.1 eV. The potential's correction, from a cell of 288 atoms (15.4 Å), wasn't applied, since the potential is too far from r²SCAN here.", "The supercell's net moment is 2.1 μB with the vacancy at rest, and 1.0 at the saddle. Each was started from one pattern of spins, and other states of the spins or orbitals, which weren't searched, could shift the barrier.", "On the potential's vacancy and saddle, r²SCAN found forces of 0.20 eV/Å (rms). Relaxing them in r²SCAN moved atoms by up to 0.07 Å. That took 1 step for the vacancy and 1 step for the saddle.", "To the potential this lattice is squeezed, with a mean pressure of 5.7 GPa, which can shift its own values. PET-OMat takes no spins as input, and learned mostly from parallel ones.", "In the supercell the potential has 2.33 eV for the saddle that limits its own easiest path, and on the same structures, with no atom moved, a second potential, MACE-MPA-0, has 1.82 eV.", "The search follows a limited number of forms and hops, and can miss a lower path. Of 18 candidate hops, 7 were followed to a saddle."]}, "run_times": {"this_property": ["The learned potential PET-OMat, relaxations and nudged elastic bands for a vacancy's hops (47 atoms, at least 7 paths, minima and saddles relaxed again with 287 atoms): 2.4 min on 16 vCPUs (Intel Xeon).", "The learned potential PET-OMat, finite-difference Hessian to precondition DFT's steps, 6 runs (47 atoms): 20 to 31 s each on 4 vCPUs, summing to 2.5 min.", "r²SCAN single point, 16 runs (47 atoms, 5×5×5 k-mesh, spin-polarised): 1.7 to 5.3 min each on 16 vCPUs (AMD EPYC), summing to 56 min.", "Together these used 16 vCPU-hours."]}}